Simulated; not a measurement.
{"formula": "Mg(VO)2(PO4)2", "space_group": "C2/m", "property": "infrared spectrum", "method": {"name": "r²SCAN+U (U = 1 eV on V), from the harmonic vibrations at Γ and the Born charges, with those charges from Berry phases, and with the electronic permittivity in HSE06", "program": "dft", "known_error": "In our tests of r²SCAN on 200 measured infrared and Raman lines of 41 crystals, half of the frequencies were within 1.6% and nine in ten within 7%, soft ones worst, but no intensity was compared with a measurement; none of those tests was on a magnet."}, "notes": ["In our tests HSE06's electronic permittivity was 5% below the measured one in MnO, and 7 to 25% below PBEsol+U's in four oxides.", "By symmetry, the optical modes are 13Ag + 8Bg, seen in Raman spectra alone; and 8Au + 13Bu, seen in infrared spectra alone.", "Only a few kinds of bond are examined in naming a mode's motion, so it may also stretch others.", "The lines are at their harmonic, transverse frequencies. Stability away from Γ wasn't calculated. Intensities are areas, averaged over directions and for a mole of the formula as it's written. A relative one has the largest as 100, and is null where symmetry forbids the line. Brackets give the direction of the field that is absorbed. Only the main shares of the kinetic energy are given.", "The remaining notes are on the crystal's structure and ground state.", "r²SCAN+U can choose the wrong magnetic order, or give one to a crystal that really has none.", "A U can give moments to a compound with one d electron that really has none, as it does the metal SrVO₃, and VO₂, whose ions really pair."], "caution": "Some of these results are doubtful; see the notes after them.", "structure": {"cell": {"a": 8.817, "b": 6.372, "c": 6.362, "beta": 101.23}, "sites": [["Mg", "2a", 0, 0, 0], ["V", "4i", 0.3273, 0, 0.7927], ["P", "4i", 0.2725, 0, 0.2645], ["O", "4i", 0.1446, 0, 0.7873], ["O", "4i", 0.3461, 0, 0.498], ["O", "4i", 0.4002, 0, 0.1266], ["O", "8j", 0.1585, 0.1854, 0.1968]], "relaxed_in": "r²SCAN+U (U = 1 eV on V)", "starting_structure": "a calculated one from the Materials Project"}, "values": {"infrared_active_lines": 21, "strongest_line_cm-1": 932, "its_intensity_km_per_mol": 2859, "total_intensity_km_per_mol": 13471, "highest_polar_longitudinal_frequency_cm-1": 1295, "lines": [{"frequency_cm-1": 96, "symmetry": "Bg", "relative_intensity": null, "raman_active": true, "kinetic_energy": "O 95%"}, {"frequency_cm-1": 139, "symmetry": "Au (∥ b)", "relative_intensity": 0, "raman_active": false, "kinetic_energy": "O 68%, Mg 25%"}, {"frequency_cm-1": 166, "symmetry": "Bg", "relative_intensity": null, "raman_active": true, "kinetic_energy": "O 75%, V 25%"}, {"frequency_cm-1": 171, "symmetry": "Ag", "relative_intensity": null, "raman_active": true, "kinetic_energy": "V 51%, O 45%"}, {"frequency_cm-1": 196, "symmetry": "Bg", "relative_intensity": null, "raman_active": true, "kinetic_energy": "O 63%, P 27%"}, {"frequency_cm-1": 211, "symmetry": "Bu (⊥ b)", "relative_intensity": 0, "raman_active": false, "kinetic_energy": "O 77%"}, {"frequency_cm-1": 212, "symmetry": "Ag", "relative_intensity": null, "raman_active": true, "kinetic_energy": "V 56%, O 31%"}, {"frequency_cm-1": 226, "symmetry": "Bu (⊥ b)", "relative_intensity": 6, "raman_active": false, "kinetic_energy": "Mg 37%, O 27%, V 27%"}, {"frequency_cm-1": 227, "symmetry": "Ag", "relative_intensity": null, "raman_active": true, "kinetic_energy": "O 73%, P 23%"}, {"frequency_cm-1": 252, "symmetry": "Au (∥ b)", "relative_intensity": 3, "raman_active": false, "kinetic_energy": "O 95%"}, {"frequency_cm-1": 254, "symmetry": "Ag", "relative_intensity": null, "raman_active": true, "kinetic_energy": "O 80%, P 17%"}, {"frequency_cm-1": 264, "symmetry": "Au (∥ b)", "relative_intensity": 5, "raman_active": false, "kinetic_energy": "Mg 50%, O 50%"}, {"frequency_cm-1": 281, "symmetry": "Bu (⊥ b)", "relative_intensity": 4, "raman_active": false, "kinetic_energy": "O 77%, V 18%"}, {"frequency_cm-1": 298, "symmetry": "Bg", "relative_intensity": null, "raman_active": true, "kinetic_energy": "O 62%, V 36%"}, {"frequency_cm-1": 323, "symmetry": "Ag", "relative_intensity": null, "raman_active": true, "kinetic_energy": "O 70%, V 23%"}, {"frequency_cm-1": 330, "symmetry": "Au (∥ b)", "relative_intensity": 24, "raman_active": false, "kinetic_energy": "O 63%, V 35%"}, {"frequency_cm-1": 365, "symmetry": "Au (∥ b)", "relative_intensity": 9, "raman_active": false, "kinetic_energy": "O 75%, V 17%"}, {"frequency_cm-1": 386, "symmetry": "Bu (⊥ b)", "relative_intensity": 46, "raman_active": false, "kinetic_energy": "O 45%, V 41%"}, {"frequency_cm-1": 399, "symmetry": "Ag", "relative_intensity": null, "raman_active": true, "kinetic_energy": "O 72%, V 25%"}, {"frequency_cm-1": 410, "symmetry": "Bg", "relative_intensity": null, "raman_active": true, "kinetic_energy": "O 92%"}, {"frequency_cm-1": 423, "symmetry": "Bu (⊥ b)", "relative_intensity": 11, "raman_active": false, "kinetic_energy": "Mg 49%, O 41%"}, {"frequency_cm-1": 442, "symmetry": "Bg", "relative_intensity": null, "raman_active": true, "kinetic_energy": "O 77%, V 16%"}, {"frequency_cm-1": 444, "symmetry": "Bu (⊥ b)", "relative_intensity": 23, "raman_active": false, "kinetic_energy": "Mg 46%, O 45%"}, {"frequency_cm-1": 449, "symmetry": "Au (∥ b)", "relative_intensity": 15, "raman_active": false, "kinetic_energy": "O 69%"}, {"frequency_cm-1": 522, "symmetry": "Bu (⊥ b)", "relative_intensity": 3, "raman_active": false, "kinetic_energy": "O 62%, P 18%, Mg 17%"}, {"frequency_cm-1": 540, "symmetry": "Ag", "relative_intensity": null, "raman_active": true, "kinetic_energy": "O 85%"}, {"frequency_cm-1": 542, "symmetry": "Au (∥ b)", "relative_intensity": 7, "raman_active": false, "kinetic_energy": "O 76%, P 20%"}, {"frequency_cm-1": 547, "symmetry": "Bg", "relative_intensity": null, "raman_active": true, "kinetic_energy": "O 78%, P 18%"}, {"frequency_cm-1": 559, "symmetry": "Bu (⊥ b)", "relative_intensity": 2, "raman_active": false, "kinetic_energy": "O 71%"}, {"frequency_cm-1": 574, "symmetry": "Ag", "relative_intensity": null, "raman_active": true, "kinetic_energy": "O 75%, P 18%"}, {"frequency_cm-1": 694, "symmetry": "Bu (⊥ b)", "relative_intensity": 15, "raman_active": false, "kinetic_energy": "O 68%, P 30%"}, {"frequency_cm-1": 701, "symmetry": "Ag", "relative_intensity": null, "raman_active": true, "kinetic_energy": "O 73%, P 24%"}, {"frequency_cm-1": 928, "symmetry": "Bg", "relative_intensity": null, "raman_active": true, "kinetic_energy": "O 58%, P 42%", "motion": "stretches P–O"}, {"frequency_cm-1": 928, "symmetry": "Bu (⊥ b)", "relative_intensity": 62, "raman_active": false, "kinetic_energy": "O 70%, P 29%", "motion": "stretches P–O"}, {"frequency_cm-1": 932, "symmetry": "Au (∥ b)", "relative_intensity": 100, "raman_active": false, "kinetic_energy": "O 60%, P 40%", "motion": "stretches P–O"}, {"frequency_cm-1": 952, "symmetry": "Ag", "relative_intensity": null, "raman_active": true, "kinetic_energy": "O 71%, P 26%", "motion": "stretches P–O"}, {"frequency_cm-1": 989, "symmetry": "Bu (⊥ b)", "relative_intensity": 2, "raman_active": false, "kinetic_energy": "O 73%, V 16%", "motion": "stretches V–O"}, {"frequency_cm-1": 990, "symmetry": "Ag", "relative_intensity": null, "raman_active": true, "kinetic_energy": "O 85%", "motion": "stretches P–O"}, {"frequency_cm-1": 1001, "symmetry": "Bu (⊥ b)", "relative_intensity": 47, "raman_active": false, "kinetic_energy": "O 87%", "motion": "stretches P–O"}, {"frequency_cm-1": 1015, "symmetry": "Ag", "relative_intensity": null, "raman_active": true, "kinetic_energy": "O 76%, V 17%", "motion": "stretches V–O"}, {"frequency_cm-1": 1141, "symmetry": "Ag", "relative_intensity": null, "raman_active": true, "kinetic_energy": "O 65%, P 35%", "motion": "stretches P–O"}, {"frequency_cm-1": 1178, "symmetry": "Bu (⊥ b)", "relative_intensity": 88, "raman_active": false, "kinetic_energy": "O 66%, P 33%", "motion": "stretches P–O"}]}, "ground_state": {"method": "r²SCAN+U", "program": "dft", "energy_above_hull_meV_per_atom": 28, "magnetic_order": "antiferromagnetic"}, "notes_on_the_results": {"notes": ["The second strongest line, at 1178 cm⁻¹, is 88% as strong as the strongest, so a small error could make them change places.", "The Born charges, as means over directions and each element's atoms, are 2.29 for Mg, 3.91 for V, 3.98 for P and −1.81 for O. A line's dipole needn't follow from the mean Born charges, since their principal values run from 1.90 to 2.93 for Mg, from 3.14 to 4.77 for P and from −3.98 to −0.79 for O.", "The remaining notes are on the crystal's structure and ground state.", "The crystal lies 28 meV per atom above another structure of this formula, one built by analogy with a form of NiV₂P₂O₁₀, in space group P2_1/c."]}, "run_times": {"this_property": ["r²SCAN+U finite-difference Γ-point phonons with their ground state (30 atoms, 42 k-points, spin-polarised): 4.2 min on 16 vCPUs (AMD EPYC).", "r²SCAN+U single point with Berry-phase polarisation, 29 runs (30 atoms, 108 k-points, spin-polarised): 22 s to 2.4 min each on 16 vCPUs, summing to 40 min.", "HSE06 single point (30 atoms, 16 k-points, spin-polarised): 1.9 min on 16 vCPUs (AMD EPYC).", "HSE06 DFPT permittivity and Born charges with their ground state (30 atoms, 16 k-points, further k-points of its own for the field's response, spin-polarised): 15 min on 32 vCPUs (Intel Xeon).", "Together these used 20 vCPU-hours."]}}